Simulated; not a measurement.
{"formula": "CoMnGaO4", "space_group": "P4_122", "property": "altermagnetism and spin splitting", "method": {"name": "r²SCAN+U (U = 2.3 eV on Co and 1.7 eV on Mn)", "program": "dft", "known_error": "Its classing of a given order agreed with a second analysis for all 137 antiferromagnets in our tests, so it is as sure as the calculated order and structure."}, "notes": ["In the calculated order, spins are opposed in half of the Mn–Mn pairs at 3.58 Å and in all at 3.62 Å. The real crystal's pattern can be another.", "The remaining notes are on the crystal's structure and ground state.", "In our tests on oxides, the gap in r²SCAN with a U missed measured ones by 0.5 eV on average, and was about as often too wide as too narrow.", "r²SCAN+U can choose the wrong magnetic order, or give one to a crystal that really has none."], "values": {"is_altermagnet": false, "largest_spin_moment_within_a_sphere_μB": 3.98, "best_other_order_less_best_altermagnet_meV_per_magnetic_atom": -9.6}, "structure": {"cell": {"a": 5.883, "c": 8.322}, "sites": [["Co", "4a", 0, 0.246, 0], ["Mn", "4c", 0.2478, 0.2478, 0.375], ["Ga", "4b", 0.5, 0.2457, 0], ["O", "8d", 0.0275, 0.2441, 0.7683], ["O", "8d", 0.2443, 0.4674, 0.9887]], "relaxed_in": "r²SCAN+U (U = 2.3 eV on Co and 1.7 eV on Mn)", "starting_structure": "a calculated one from the Open Quantum Materials Database"}, "ground_state": {"method": "r²SCAN+U", "program": "dft", "energy_above_hull_meV_per_atom": 65, "magnetic_order": "antiferromagnetic"}, "notes_on_the_results": {"notes": ["It isn't an altermagnet, since a translation takes one spin's atoms to the other's, which makes the two spins' bands the same at every k-point. Of the orders that were searched, the best altermagnet lies 9.6 meV per Mn higher."]}}